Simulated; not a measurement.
{"formula": "VPd5Pt2", "space_group": "Pbam", "property": "a calculation that gave no result", "of": {"calculation": "a calculation of field gradients", "settings": {"element": "Pt", "spin_orbit": false}}, "method": {"name": "a calculation of field gradients, for the crystal as relaxed in r²SCAN", "program": "dft"}, "notes": ["The remaining notes are on the crystal's structure and ground state.", "r²SCAN can give a metal moments that are too large, or that the real one lacks, and can choose the wrong order."], "structure": {"cell": {"a": 5.519, "b": 11.008, "c": 3.882}, "sites": [["V", "2a", 0, 0, 0], ["Pd", "2c", 0, 0.5, 0], ["Pd", "4g", 0.0008, 0.2447, 0], ["Pd", "4h", 0.25, 0.1245, 0.5], ["Pt", "4h", 0.2412, 0.8809, 0.5]], "relaxed_in": "r²SCAN", "starting_structure": "a calculated one from the Alexandria database"}, "ground_state": {"method": "r²SCAN", "program": "dft", "energy_above_hull_meV_per_atom": 6, "magnetic_order": "ferromagnetic"}, "notes_on_the_results": {"notes": ["The electrons settled in another state when they were calculated again."]}, "run_times": {"this_calculation": ["r²SCAN single point with electric field gradients, 6 runs (16 atoms, spin-polarised, 800 eV cutoff): from 2.8 min (378 k-points) to 6.5 min (800 k-points) on 16 vCPUs, summing to 27 min."]}}